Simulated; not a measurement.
{"formula": "GeSi3", "space_group": "P-4m2", "property": "infrared spectrum", "method": {"name": "r²SCAN, from the harmonic vibrations at Γ and the Born charges", "program": "dft", "known_error": "In our tests of r²SCAN on 200 measured infrared and Raman lines of 41 crystals, half of the frequencies were within 1.6% and nine in ten within 7%, soft ones worst, but no intensity was compared with a measurement."}, "notes": ["By symmetry, the optical modes are A1, seen in Raman spectra alone; and 2B2 + 3E, seen in both Raman and infrared spectra.", "The lines are at their harmonic, transverse frequencies. Stability away from Γ wasn't calculated. Intensities are areas, averaged over directions and for a mole of the formula as it's written. A relative one has the largest as 100, and is null where symmetry forbids the line. Brackets give the direction of the field that is absorbed. Only the main shares of the kinetic energy are given. A line with no motion named may still stretch bonds."], "caution": "Some of these results are doubtful; see the notes after them.", "values": {"infrared_active_lines": 5, "strongest_line_cm-1": 488, "its_intensity_km_per_mol": 0.95, "total_intensity_km_per_mol": 2.81, "highest_polar_longitudinal_frequency_cm-1": 495, "lines": [{"frequency_cm-1": 134, "symmetry": "E (⊥ c)", "relative_intensity": 19, "raman_active": true, "kinetic_energy": "Si 71%, Ge 29%"}, {"frequency_cm-1": 310, "symmetry": "B2 (∥ c)", "relative_intensity": 9, "raman_active": true, "kinetic_energy": "Ge 51%, Si 49%"}, {"frequency_cm-1": 391, "symmetry": "E (⊥ c)", "relative_intensity": 98, "raman_active": true, "kinetic_energy": "Si 76%, Ge 24%", "motion": "stretches Ge–Si"}, {"frequency_cm-1": 411, "symmetry": "A1", "relative_intensity": null, "raman_active": true, "kinetic_energy": "Si 100%"}, {"frequency_cm-1": 488, "symmetry": "B2 (∥ c)", "relative_intensity": 100, "raman_active": true, "kinetic_energy": "Si 97%", "motion": "stretches Si–Si"}, {"frequency_cm-1": 495, "symmetry": "E (⊥ c)", "relative_intensity": 69, "raman_active": true, "kinetic_energy": "Si 98%", "motion": "stretches Si–Si"}]}, "structure": {"cell": {"a": 3.885, "c": 5.493}, "sites": [["Ge", "1a", 0, 0, 0], ["Si", "1c", 0.5, 0.5, 0.5], ["Si", "2g", 0, 0.5, 0.2549]], "relaxed_in": "r²SCAN", "starting_structure": "an ordered model of a disordered alloy, made by putting other elements into a structure from the Materials Project or the Crystallography Open Database and relaxing it with the learned potential PET-OMat"}, "ground_state": {"method": "r²SCAN", "program": "dft", "energy_above_hull_meV_per_atom": 8, "magnetic_order": "none"}, "notes_on_the_results": {"notes": ["The second strongest line, at 391 cm⁻¹, is 98% as strong as the strongest, so a small error could make them change places.", "The Born charges, as means over directions and each element's atoms, are −0.04 for Ge and 0.01 for Si.", "The remaining notes are on the crystal's structure and ground state.", "At its size, the gap in r²SCAN is typically 20 to 40% too narrow, by our tests, and can be under half the real one."]}, "run_times": {"this_property": ["r²SCAN DFPT Γ-point phonons, permittivity and Born charges with their ground state (4 atoms, 256 k-points, 1,372-point k-mesh for the density and further k-points of its own for the field's response): 28 s on 4 vCPUs (AMD EPYC)."]}}